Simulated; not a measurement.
{"formula": "C12H12CuN4O4", "space_group": "C2/c", "property": "electric field gradients and quadrupole couplings", "method": {"name": "r²SCAN+rVV10", "program": "dft", "known_error": "In our tests on 74 crystals, none a known magnet or with a U, 83 quadrupole couplings lay typically 10% from the measured ones, but small ones can be far off, and in four salts with nearly degenerate d orbitals Fe's Mössbauer splittings were mostly 1.6 to 3 times too large."}, "notes": ["The gradients are for atoms at rest. Vzz is the tensor's principal value of largest size. A coupling is the size of eQVzz/h, for the isotope's tabulated quadrupole moment Q (Stone, IAEA, INDC(NDS)-0833, 2021). A site's number counts its element's sites in the structure's order.", "The gradients are those of the magnetic state, whose order, uneven filling of the orbitals or slight distortion can give a site a gradient or an asymmetry that the structure's symmetry forbids. Where it makes a site's atoms differ, the largest is given. An NQR line leaves out the hyperfine field of that order, which would split it.", "Our tests had no ²H, and no ¹⁴N in a molecule. Where water or a CH₃, NH₃ or NH₄ group turns, a measured coupling is an average, and can be far smaller.", "The remaining notes are on the crystal's structure and ground state.", "r²SCAN binds monovalent Cu in oxides too weakly against divalent Cu and the metal, by about 0.1 eV for each Cu atom in our test against measurement. So it makes Cu₂O unstable against CuO and Cu, though the real one is stable.", "Without a U, the gap in r²SCAN+rVV10 of a compound with moments on an open d shell can be several times too narrow.", "r²SCAN+rVV10 can choose the wrong magnetic order, or give one to a crystal that really has none."], "caution": "Some of these results are doubtful; see the notes after them.", "values": {"sites": {"Cu": {"Vzz_1e21_V_per_m2": -12.6, "asymmetry": 0.04, "Vzz_axis": "at 89° to its shortest bond (to O)", "isotope": "63Cu", "quadrupole_coupling_size_MHz": 67.3, "highest_NQR_line_MHz": 33.7}, "C1": {"Vzz_1e21_V_per_m2": -2.92, "asymmetry": 0.98}, "C2": {"Vzz_1e21_V_per_m2": 3.59, "asymmetry": 0.27}, "C3": {"Vzz_1e21_V_per_m2": 1.85, "asymmetry": 0.22}, "C4": {"Vzz_1e21_V_per_m2": 2.44, "asymmetry": 0.93}, "C5": {"Vzz_1e21_V_per_m2": 4.13, "asymmetry": 0.06}, "C6": {"Vzz_1e21_V_per_m2": 1.79, "asymmetry": 0.66}, "O1": {"Vzz_1e21_V_per_m2": -9.78, "asymmetry": 0.91, "isotope": "17O", "quadrupole_coupling_size_MHz": 6.05, "highest_NQR_line_MHz": 1.62}, "O2": {"Vzz_1e21_V_per_m2": -12.5, "asymmetry": 0.47, "isotope": "17O", "quadrupole_coupling_size_MHz": 7.76, "highest_NQR_line_MHz": 2.24}, "N1": {"Vzz_1e21_V_per_m2": -4.1, "asymmetry": 0.94, "isotope": "14N", "quadrupole_coupling_size_MHz": 2.03, "highest_NQR_line_MHz": 2.0}, "N2": {"Vzz_1e21_V_per_m2": -8.37, "asymmetry": 0.25, "isotope": "14N", "quadrupole_coupling_size_MHz": 4.14, "highest_NQR_line_MHz": 3.37}, "H1": {"Vzz_1e21_V_per_m2": 2.84, "asymmetry": 0.09, "isotope": "2H", "quadrupole_coupling_size_MHz": 0.196, "highest_NQR_line_MHz": 0.152}, "H2": {"Vzz_1e21_V_per_m2": 2.95, "asymmetry": 0.08, "isotope": "2H", "quadrupole_coupling_size_MHz": 0.204, "highest_NQR_line_MHz": 0.157}, "H3": {"Vzz_1e21_V_per_m2": 3.37, "asymmetry": 0.2, "isotope": "2H", "quadrupole_coupling_size_MHz": 0.233, "highest_NQR_line_MHz": 0.187}, "H4": {"Vzz_1e21_V_per_m2": 2.84, "asymmetry": 0.1, "isotope": "2H", "quadrupole_coupling_size_MHz": 0.196, "highest_NQR_line_MHz": 0.152}, "H5": {"Vzz_1e21_V_per_m2": 3.61, "asymmetry": 0.19, "isotope": "2H", "quadrupole_coupling_size_MHz": 0.25, "highest_NQR_line_MHz": 0.199}, "H6": {"Vzz_1e21_V_per_m2": 2.84, "asymmetry": 0.05, "isotope": "2H", "quadrupole_coupling_size_MHz": 0.197, "highest_NQR_line_MHz": 0.15}}}, "structure": {"cell": {"a": 13.55, "b": 10.87, "c": 8.394, "beta": 93.74}, "sites": [["Cu", "4e", 0, 0.1727, 0.25], ["C", "8f", 0.0492, 0.3481, 0.0086], ["C", "8f", 0.0473, 0.0245, 0.5479], ["C", "8f", 0.1048, 0.4209, 0.9146], ["C", "8f", 0.1829, 0.311, 0.1901], ["C", "8f", 0.2041, 0.441, 0.9635], ["C", "8f", 0.2432, 0.3871, 0.1012], ["O", "8f", 0.0807, 0.0377, 0.1661], ["O", "8f", 0.0848, 0.1221, 0.502], ["N", "8f", 0.0862, 0.2939, 0.1442], ["N", "8f", 0.2208, 0.2553, 0.3234], ["H", "8f", 0.0282, 0.3303, 0.5225], ["H", "8f", 0.072, 0.4625, 0.8066], ["H", "8f", 0.1821, 0.1907, 0.3798], ["H", "8f", 0.1803, 0.0996, 0.8564], ["H", "8f", 0.2074, 0.2306, 0.6424], ["H", "8f", 0.251, 0.4963, 0.8925]], "relaxed_in": "r²SCAN+rVV10", "starting_structure": "a measured one from the Crystallography Open Database"}, "ground_state": {"method": "r²SCAN+rVV10", "program": "dft", "energy_above_hull_meV_per_atom": 189, "magnetic_order": "ferromagnetic", "kind_of_order_is_decided_in_this_method": false}, "notes_on_the_results": {"notes": ["By Löwdin's projections, Cu's d orbitals hold 9.31 electrons, and dxy + dx²−y² − (dxz + dyz)/2 − dz² is −0.60, with z along the axis of Vzz. These counts move charge from anions to cations, so they compare only between sites with like neighbours, and to about 0.03 electron. A positive imbalance makes Vzz more positive, but uneven p orbitals, which aren't counted, often outweigh it.", "Where the asymmetry is near 1, Vzz's sign and axis say little.", "The remaining notes are on the crystal's structure and ground state.", "Its volume ends 6% smaller than in the measured structure from which it began. The calculation leaves out thermal and zero-point expansion.", "The magnetic order is undecided, since the lowest states are too close to rank with confidence."]}, "run_times": {"this_property": ["r²SCAN+rVV10 single point with electric field gradients (66 atoms, 72 k-points, spin-polarised): 87 s on 16 vCPUs (AMD EPYC).", "r²SCAN+rVV10 single point (66 atoms, 72 k-points, spin-polarised): 68 s on 16 vCPUs (AMD EPYC).", "Together these used 41 vCPU-minutes."]}}